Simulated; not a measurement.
{"formula": "MgZnO2", "space_group": "R-3m", "property": "vacancy", "of": {"defect": "Mg vacancy", "charge": 0}, "method": {"name": "r²SCAN supercell, relaxed in a fixed cell", "program": "dft", "known_error": "In 25 pure metals the vacancy's energy was 0.3 eV from the measured one on average and up to 1.1 eV off, and five vacancies other than O's in compounds with a gap were 0.2 to 1.1 eV too low; no alloy or metallic compound was checked, and of magnetic compounds only two oxides, whose O vacancies were 0.3 and 0.9 eV too high."}, "notes": ["It is in a supercell of 96 atoms that repeats every 10.4 Å.", "In the compound the chemical potential of Mg is at most its element's, and wherever it is lower, the vacancy costs less by as much.", "Only the neutral defect was calculated, though in a crystal with a gap a charged one may cost less.", "The remaining notes are on the crystal's structure and ground state.", "The gap in r²SCAN is typically 20 to 30% too narrow, by our tests."], "caution": "Some of these results are doubtful; see the notes after them.", "values": {"formation_energy_with_its_atom_put_in_its_element_eV": 7.96, "the_same_with_no_atom_moved_eV": 9.14, "element_as": "hcp Mg (space group P6_3/mmc)", "change_of_net_moment_muB": 2.0}, "structure": {"cell": {"a": 3.001, "c": 14.626}, "sites": [["Mg", "3a", 0, 0, 0], ["Zn", "3b", 0, 0, 0.5], ["O", "6c", 0, 0, 0.2523]], "relaxed_in": "r²SCAN", "starting_structure": "a calculated one from the Alexandria database"}, "ground_state": {"method": "r²SCAN", "program": "dft", "energy_above_hull_meV_per_atom": 50, "magnetic_order": "none"}, "notes_on_the_results": {"notes": ["Relaxing moves the nearest atoms: 6 O by 0.17 Å outwards.", "The crystal's gap in r²SCAN is 3.38 eV, and the vacancy leaves 2.0 empty states about 0.1 eV above the valence band.", "Many real oxides, nitrides and halides trap a hole on one or two anions beside a cation's vacancy, and a functional without exact exchange tends to spread it. So such a vacancy's empty levels may lie much deeper in the gap, and nothing here shows that it is a shallow acceptor.", "A learned potential (PET-OMat) gave DFT its first guess, and found no other low minimum by pushing the atoms around this vacancy. Two further starting structures for DFT had a new bond between two of the vacancy's anions. Those gave no clearly lower form. Also relaxed: the same site from a starting structure with bonded anions, 1.40 eV higher (its largest move is O's 0.70 Å and its shortest new contact is O–O at 1.55 Å)."]}, "run_times": {"this_property": ["The learned potential PET-OMat, relaxations of a supercell with a vacancy (95 atoms, 1 defect position): 27 s on 16 vCPUs (Intel Xeon).", "r²SCAN relaxation in a fixed cell, 6 runs (8 k-points): from 26 s (95 atoms, 4 steps) to 2.0 min (95 atoms, spin-polarised, 3 steps) on 16 vCPUs (Intel Xeon), summing to 6.8 min.", "r²SCAN single point, 12 runs (95 atoms, spin-polarised): from 35 s (8 k-points) to 1.9 min (3×3×3 k-mesh) on 16 vCPUs, summing to 13 min.", "r²SCAN single point, 2 runs (4 atoms): 10 s (192 k-points) and 20 s (648 k-points) on 4 vCPUs (Intel Xeon).", "Together these used 5.5 vCPU-hours.", "Its runs, timed or not, include those on the perfect crystal, but not any shared ones behind its element's energy."]}}